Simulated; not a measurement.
{"formula": "Ba2ZrTiO6", "space_group": "Fm-3m", "property": "point defect", "of": {"defect": "K on Ba's site"}, "method": {"name": "HSE06 supercell at one k-point, with the atoms held where r²SCAN left them after a search in PBEsol, and corrected for its size", "program": "VASP 6.6.1, with our DFT code for the band gap and the permittivities, and pydefect 0.10.1 for the correction", "known_error": "Only two deep acceptors' levels were checked, which were 0.06 and 0.13 eV deeper than measured; it binds localised holes less deeply than our study in r²SCAN, by up to 2 eV in the widest gaps."}, "notes": ["Charges from +1 to −1 were calculated, in a supercell of 60 atoms whose images lie 10.0 Å apart. There, at one mean-value k-point, away from Γ, VASP relaxed seven defect structures with PBEsol, and then, with r²SCAN, the best at each charge that the defect held. A relaxation stops, often at its first step in the second functional, once it is predicted to gain under 4 meV more in the first or 8 meV in the second, and that gain is counted. One that runs out of steps may have up to 50 meV left. The size correction (after Kumagai and Oba) uses a static permittivity of 130.", "This K has no valence electron left to give once the defect's charge is −1, so at +1 the further holes are on the host's atoms, some of which may have formed a new bond. Only the nearest neighbours are listed, so longer bonds may be left out.", "In such a compound of Ti, HSE06's gap may be too wide as well as too narrow, and the levels' depths err with it.", "The remaining notes are on the crystal's structure and ground state.", "The gap in r²SCAN is typically 20 to 30% too narrow, by our tests."], "caution": "Some of these results are doubtful; see the notes after them.", "structure": {"cell": {"a": 8.191}, "sites": [["Ba", "8c", 0.25, 0.25, 0.25], ["Zr", "4a", 0, 0, 0], ["Ti", "4b", 0.5, 0.5, 0.5], ["O", "24e", 0.2573, 0, 0]], "relaxed_in": "r²SCAN", "starting_structure": "a calculated one from the Open Quantum Materials Database"}, "values": {"host_band_gap_eV": 3.87, "stable_charges": null, "transition_levels": [{"charges": "+1/-1", "above_valence_band_eV": null, "below_conduction_band_eV": null}]}, "ground_state": {"method": "r²SCAN", "program": "our DFT code", "energy_above_hull_meV_per_atom": 1, "magnetic_order": "none"}, "notes_on_the_results": {"notes": ["VASP then ran HSE06 on three of the defect's structures and on the perfect cell, with the atoms held. Those are the states that were stable in r²SCAN or might become so, and the hybrid hasn't tested any other charge. The valence-band top is the perfect cell's highest level, moved by r²SCAN's step from its k-point to the true top, and the gap of 3.9 eV is HSE06's by our DFT code.", "The study in r²SCAN has these doubts. A hole traps itself beside it by 0.34 eV, and in the perfect crystal by 0.27 eV, so the defect hardly binds it, and the energy and levels at a charge of 0 aren't counted. The hybrid ran only on its structures, so a level beside a charge of 0 isn't settled here either.", "As the Fermi level rises through the gap, the defect's charge seems to go from +1 to −1. (+1/−1) isn't settled, and came out 0.37 eV above the valence-band top and 3.50 eV below the conduction-band bottom. It takes more than one electron at once (negative U), and there the charge 0 lies 0.12 eV higher.", "Counting from the valence-band top, the study from r²SCAN's energies, in the same gap, has (+1/0) unsettled at 0.20 eV; (0/−1) at 0.34 eV. That study's energy at a charge of 0 isn't plain r²SCAN's, whose self-interaction tends to spread a carrier. The trapped hole's energy is taken from its orbital, as calculated in the same structure without that carrier. Not all of that study's levels are settled.", "At a charge of −1, it has 12 O at 2.93 Å, 4 Zr at 3.52 Å and 4 Ti at 3.52 Å, where Ba had 12 O at 2.90 Å, 4 Zr at 3.55 Å and 4 Ti at 3.55 Å. At a charge of +1, it has 12 O at 2.60 to 3.13 Å, where Ba had 12 O at 2.90 Å, and one O atom has moved 0.8 Å off its site.", "At a charge of +1, HSE06 leaves a force of 0.9 eV/Å, net of any in the perfect cell, on an atom, so that state might gain up to some tenths of an eV by relaxing. With self-interaction taken out, the study in r²SCAN traps a hole 0.34 eV from the valence-band top, at a charge of 0. Methods can differ by half an eV or more on such a carrier, even on one structure."]}, "run_times": {"this_property": ["Our DFT code, r²SCAN single point (10 atoms, 4×4×4 k-mesh): 6 s on 4 vCPUs (AMD EPYC).", "Our DFT code, HSE06 single point (10 atoms, 4×4×4 k-mesh): 10 s on 16 vCPUs (AMD EPYC).", "Our DFT code, r²SCAN single point with band energies (10 atoms, 5×5×5 k-mesh, bands at 4 k-points): 5 s on 4 vCPUs (AMD EPYC).", "Our DFT code, r²SCAN DFPT Γ-point phonons, permittivity and Born charges with their ground state (10 atoms, 5×5×5 k-mesh, further k-points of its own for the field's response): 14 s on 16 vCPUs (AMD EPYC).", "pydefect, finite-size charge corrections, 14 runs: 3 to 4 s each on 4 vCPUs, summing to 43 s.", "Its runs, timed or not, include those on the perfect crystal, and the semilocal search for the defect's structures."]}}